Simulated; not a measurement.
{"formula": "GdHS", "space_group": "P-6m2", "property": "magnetocrystalline anisotropy and orbital moments", "method": {"name": "r²SCAN with spin–orbit coupling, in the projected form, by second variation, and then self-consistently", "program": "dft", "known_error": "On insulators of Gd and Eu in our tests, the results that passed our checks missed the measured anisotropy by up to 0.4 meV for each such atom. r²SCAN has no unique form for spins that can tilt. On 60 random magnets with small cells, in the DFT code but with older PAW data and coarser k-meshes, the spin–orbit part in its multicollinear form, which we trust less, differed from the projected form's by a median of 21%, and had the other sign for 6."}, "notes": ["These values belong to the calculated collinear order, which may well not be the real one, and another order would have others.", "In the calculated order, spins are opposed in half of the Gd–Gd pairs at 3.79 Å and in 2/3 at 5.36 Å. The real crystal's pattern can be another.", "A half-filled f shell has next to no orbital moment, so its own anisotropy is small. In our tests on gadolinium and on compounds of it and of europium, the results that passed our checks missed the measured anisotropy by up to 0.4 meV for each such atom in insulators, in r²SCAN, and by up to 1.8 in metals, in PBEsol.", "The anisotropy is for 0 K, and includes the dipolar energy. We haven't tested the orbital moments against measurements.", "The remaining notes are on the crystal's structure and ground state.", "The gap in r²SCAN is typically 20 to 30% too narrow, by our tests.", "r²SCAN can choose the wrong magnetic order, or give one to a crystal that really has none."], "values": {"anisotropy_constant_MJ_per_m3": 0.047, "anisotropy_energy_meV_per_magnetic_atom": 0.014, "easy_axis": "c", "hard_axis": "[120]", "direction_is_clear_of_the_known_error": false, "orbital_moments_μB": {"spins along c": {"Gd": 0.012}, "spins along a": {"Gd": 0.011}}}, "structure": {"cell": {"a": 3.792, "c": 3.784}, "sites": [["Gd", "1a", 0, 0, 0], ["H", "1c", "1/3", "2/3", 0], ["S", "1f", "2/3", "1/3", 0.5]], "relaxed_in": "r²SCAN", "starting_structure": "a calculated one from the Open Quantum Materials Database"}, "ground_state": {"method": "r²SCAN", "program": "dft", "energy_above_hull_meV_per_atom": 0, "magnetic_order": "antiferromagnetic"}, "notes_on_the_results": {"notes": ["Spin–orbit coupling is added to the collinear state by second variation, and then self-consistently. In r²SCAN the spin moments within atomic spheres are Gd ±6.83 μB. Without spin–orbit coupling, and on a rough k-mesh, the gap is about 2.1 eV. With the coupling, the narrowest in the self-consistent runs is 2.04 eV.", "The easiest direction comes out as c. Spins along a cost 0.0140 meV per magnetic atom more, and along [120], the hardest, 0.3509. The barrier between the first two is K = 0.047 MJ/m³, to within about 0.007 from the k-points and their smearing. K is less than semilocal functionals can miss by for half-filled f shells, so which direction is easier isn't settled. The order has less symmetry than the crystal, and this is for the domain whose spins are reversed by the shortest step along [110] and kept by that along a.", "In meV per magnetic atom, the energy along a less that along c is made of −0.0071 from spin–orbit coupling in second variation, −0.0028 from making it self-consistent and +0.0238 from the dipolar fields between the atoms (without a sample's shape). Half the change in each element's spin–orbit energy is Gd −0.0126, H +0.0000, S −0.0050. That splits what two elements cause together equally between them, and would add up to the first part if second order were exact. Here the shares add up to −0.0176, which is far from it, so they are at best a rough guide to which element causes the anisotropy.", "Orbital moments are means over a site's atoms, projected on orthogonalised (Löwdin) atomic orbitals, in second variation, and positive where parallel to the atom's spin.", "The dipolar part is summed over the spin density of the run without spin–orbit coupling. It leaves out each atom's field on itself, taking an atom to be all the points that lie nearest to it. With touching spheres as the atoms, it would be +0.0334 meV per magnetic atom, in place of +0.0238.", "In its projected form, r²SCAN sees the spin density only along the direction that is being tested, so a tilt of the spins away from that direction has no exchange field.", "The finest k-mesh has 864 points, with a smearing of 0.05 eV. The directions are compared by their free energies at that smearing. The PAW data and the cutoff, of 561 eV, are the defaults of the DFT code."]}, "run_times": {"this_property": ["r²SCAN single point (6 atoms, 108 k-points, spin-polarised): 8 s on 8 vCPUs (Intel Xeon).", "NumPy and SciPy, dipolar sum over the spin density: 2 s on 8 vCPUs (Intel Xeon).", "r²SCAN single point with force-theorem magnetic anisotropy, continued from the converged state (6 atoms, 108 k-points, 864-point k-mesh for the non-self-consistent bands, spin-polarised): 55 s on 8 vCPUs (Intel Xeon).", "r²SCAN+SOC single point, 3 runs (6 atoms, 864 k-points, non-collinear): 53 to 75 s each on 8 vCPUs (Intel Xeon), summing to 3.3 min.", "Together these used 35 vCPU-minutes."]}}